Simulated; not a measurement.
{"formula": "Ba2PbPuO6", "space_group": "Fm-3m", "property": "refractive index and optical absorption", "method": {"name": "r²SCAN by independent particles, moved to HSE06's gap, without excitons, local fields, phonons or spin–orbit coupling", "program": "dft", "known_error": "We have no test on magnets, and in our tests on 54 other crystals with direct gaps over 1.2 eV, it missed the refractive index measured below the gap by 3% on average."}, "notes": ["Spin–orbit coupling, which is left out, splits a partly filled f shell, and may change the gap and this spectrum markedly.", "The onsets share the error of HSE06's gap. We have no test on such magnets, and in our tests on four magnetic dioxides of actinides HSE06 missed the measured gap by 0.3 eV on average.", "The remaining notes are on the crystal's structure and ground state.", "A partly filled 5f shell has several states in r²SCAN, and a calculation can end in one that is up to 0.1 eV per atom above the lowest, with another gap and another ranking of the magnetic orders.", "r²SCAN puts the filled 5f levels of plutonium too high and the empty ones too low, so the real gap may be much wider than r²SCAN's, as it was by 1.5 to 2 eV in our tests of three dioxides.", "r²SCAN can choose the wrong magnetic order, or give one to a crystal that really has none."], "caution": "Some of these results are doubtful; see the notes after them.", "structure": {"cell": {"a": 8.685}, "sites": [["Ba", "8c", 0.25, 0.25, 0.25], ["Pb", "4a", 0, 0, 0], ["Pu", "4b", 0.5, 0.5, 0.5], ["O", "24e", 0.2482, 0, 0]], "relaxed_in": "r²SCAN", "starting_structure": "a calculated one from the Open Quantum Materials Database"}, "values": {"refractive_index_at_long_wavelengths": 2.04, "electronic_permittivity": 4.18, "refractive_index_at_589_nm": 2.1, "abbe_number": 21, "onset_of_direct_absorption_at_1_per_μm_eV": 2.96, "onset_above_band_gap_eV": 0.17, "onset_of_direct_absorption_at_10_per_μm_eV": 3.6, "direct_absorption_at_589_nm_per_μm": 0, "efficiency_of_an_ideal_solar_cell_0.5_μm_thick_by_direct_absorption_percent": 4.5}, "ground_state": {"method": "r²SCAN", "program": "dft", "energy_above_hull_meV_per_atom": 70, "magnetic_order": "antiferromagnetic"}, "notes_on_the_results": {"notes": ["Every transition is moved up by 2.22 eV, which makes the least direct gap 2.82 eV, as in HSE06. The band gap in HSE06 is 2.78 eV, and without phonons nothing is absorbed between the two.", "The transition across r²SCAN's least direct gap is forbidden or nearly so: its Kane energy 2|p|²/m is under 0.01 eV. No transition at that point up to 3.0 eV higher has a mean Kane energy of 1 eV.", "Some polarisation reaches 1 per μm at 2.95 eV, and at 3.08 eV all of them do, a spread of 0.13 eV. In between, the strongest absorption falls back to 0.96 per μm, at 3.04 eV.", "Up to 10 eV, the mean ε₂, smoothed by 0.1 eV, has peaks of 1.2 at 3.6 eV, 5.0 at 6.9 eV and 4.9 at 8.1 eV.", "Sunlight (AM1.5G) offers 3.2 mA/cm² above the band gap of 2.78 eV, of which a film 500 nm thick on a mirror, with no reflection at its front, absorbs 2.0. With only the radiative loss of a perfect absorber with that gap, a film's efficiency would be 4.5%. That is as uncertain as the absorption near the edge.", "The shift exceeds the gap that it corrects, so the strength of the absorption near the edge is uncertain. Where that absorption is strong, the index is uncertain too, even at long wavelengths. In a magnet one shift for all transitions is crude, and those within an ion's own shell, which colour many such crystals, are missing. Its magnetic order, with its orbitals, has less symmetry than the given structure, and so adds to any difference between polarisations. Domains, or warmth, would average that part out. With Pb and Pu, spin–orbit coupling could lower the edge by anything from almost nothing to about 1.2 eV, and no value from this spectrum is corrected for that. If p, d or f levels of Pb and Pu form a band edge, spin–orbit coupling mixes them, which can brighten a weak or forbidden transition, though not one that parity forbids, and can shrink the spread between polarisations. r²SCAN misplaces the f levels of Pu, so the transitions from or to them are unreliable.", "The order of its spins splits polarisations that the given structure makes alike, so the spread of the onsets is unsure, and the birefringence may owe something to that order.", "The remaining notes are on the crystal's structure and ground state.", "Another structure of this formula, one built by analogy with a form of Ba₂PbCeO₆, in space group R-3, lies 35 meV per atom below the crystal.", "The ground state's moments on plutonium are the spins alone, without the orbital moments that spin–orbit coupling brings. The real moments on plutonium, and their order, may be quite different, or they may vanish.", "In its magnetic order, a distortion strains the crystal by up to 0.2%, which is averaged out in the structure that is given."]}, "run_times": {"this_property": ["HSE06 single point with band energies, 2 runs (20 atoms, 25 k-points, bands at 4 k-points, spin-polarised): 6.5 to 6.7 min each on 16 vCPUs (Intel Xeon).", "PBEsol+U single point, 2 runs (20 atoms, 16 k-points, spin-polarised): 8 to 11 s each on 4 vCPUs (AMD EPYC).", "PBEsol+U search for the lowest filling of the orbitals (20 atoms, 16 k-points, spin-polarised, light settings): 22 s on 4 vCPUs (AMD EPYC).", "r²SCAN single point with independent-particle optics, 2 runs (20 atoms, 108 k-points, spin-polarised): 38 s (1 k-point for the optics, 71 empty bands) and 11 min (111 empty bands, k·p interpolation between the k-points) on 16 vCPUs.", "Together these used 6.7 vCPU-hours."]}}